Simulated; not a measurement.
{"formula": "AmMg2H6", "space_group": "P4/mmm", "property": "band gap", "method": {"name": "HSE06, without phonons or spin–orbit coupling", "program": "our DFT code", "known_error": "We have no test on such magnets, and in our tests on four magnetic dioxides of actinides HSE06 missed the measured gap by 0.3 eV on average."}, "notes": ["Whether the gap is direct is judged in the zone of the magnetic cell, which is twice as large as the crystal's primitive cell and folds its bands.", "With americium this gap may depend on the code: in our one test, of its diiodide, VASP's was 0.4 eV narrower than our DFT code's.", "HSE06 with spin–orbit coupling isn't set up here for magnets.", "Spin–orbit coupling, which is left out, splits a partly filled f shell, and may change this gap markedly.", "The remaining notes are on the crystal's structure and ground state.", "Nearly all the compounds of Am from which the hull is built are copies of like elements' compounds, so a missing competing phase is likelier than usual.", "A partly filled 5f shell has several states in r²SCAN, and a calculation can end in one that is up to 0.1 eV per atom above the lowest, with another gap and another ranking of the magnetic orders. In our tests, r²SCAN's volumes for metals with moments on americium ran from 4 to 15% too large. In our tests against measurement, r²SCAN bound trivalent americium too weakly, by about 0.8 eV for each Am atom, and tetravalent by 0.4. So it can make americium divalent where it really isn't.", "The ground state's moments on americium are the spins alone, without the orbital moments that spin–orbit coupling brings. In trivalent americium, the usual kind, the orbital moment cancels the spin, so americium may really have no moment.", "DFT can miss strong correlation in the 5f bands of americium, so the real states at the Fermi level may be quite different.", "r²SCAN can give a metal moments that are too large, or that the real one lacks, and can choose the wrong order."], "caution": "The crystal's structure or ground state is in some doubt; see the notes after the results.", "values": {"band_gap_eV": 0.2, "gap_type": "direct", "least_direct_gap_eV": 0.2, "band_gap_with_spin_orbit_eV": null}, "structure": {"cell": {"a": 3.68, "c": 8.007}, "sites": [["Am", "1a", 0, 0, 0], ["Mg", "2h", 0.5, 0.5, 0.2753], ["H", "1c", 0.5, 0.5, 0], ["H", "1d", 0.5, 0.5, 0.5], ["H", "4i", 0, 0.5, 0.2046]], "relaxed_in": "r²SCAN", "starting_structure": "a guess, made by putting other elements into another crystal's structure, with its cell estimated from like compounds, by learned potentials and a fit to DFT's volumes"}, "ground_state": {"method": "r²SCAN", "program": "our DFT code", "energy_above_hull_meV_per_atom": 0, "band_gap_eV": 0.0, "band_gap_with_spin_orbit_eV": 0.0, "magnetic_order": "antiferromagnetic", "kind_of_order_is_decided_in_this_method": false}, "notes_on_the_results": {"notes": ["The remaining notes are on the crystal's structure and ground state.", "The magnetic order is undecided, since the lowest states are too close to rank with confidence.", "The ground state's bands, in r²SCAN, touch or overlap only slightly, and that functional can close a real gap."]}, "run_times": {"this_property": ["Our DFT code, HSE06 single point with band energies, 4 runs (18 atoms, 98 k-points, spin-polarised): from 2.7 min to 4.6 min (both of those: bands at 4 k-points) on 16 vCPUs (Intel Xeon), summing to 16 min.", "Our DFT code, PBEsol+U single point, 2 runs (18 atoms, 16 k-points, spin-polarised): 6 to 7 s each on 4 vCPUs (Intel Xeon).", "Our DFT code, PBEsol+U search for the lowest filling of the orbitals (18 atoms, 16 k-points, spin-polarised, light settings): 7 s on 4 vCPUs (Intel Xeon).", "Together these used 4.2 vCPU-hours."]}}